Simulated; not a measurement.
{"formula": "Y2NiAuC", "space_group": "P4/mmm", "property": "orbital make-up of the electronic states", "method": {"name": "r²SCAN, with Löwdin's projections of the states", "program": "our DFT code", "known_error": "In our tests on 61 crystals, our DFT code and VASP agreed within 0.05 eV on a centre and 1 point on a share nine times in ten, but another choice of orbitals often changes a share by 10 to 60% of itself, and typically moves a centre by 0.1 eV, or by 0.3 for an early metal's d and 0.7 for a metal's p."}, "notes": ["Our DFT code projects the states on free atoms' orbitals, made orthogonal by Löwdin's method, and our own script averages over energy, so counts and shares are approximate.", "A shell's centre is the mean energy of the middle 80% of its filled states, over all its element's atoms, and its marks are the means around their 10% and 90% points. Its count includes its share of the bonds, so a formally empty shell has one too.", "Energies are from the Fermi level, and states are counted down to −12 eV, or −17 for Y 4d and C 2p. A shell may have gaps between its marks, so its centre is a mean and needn't be a level. Weight in a distant band can pull a mark far out, and the centre too.", "Densities of states are of both spins, and are converged to about 5%, except beside narrow peaks and in dips. Those at the Fermi level are averaged over about 0.1 eV, so beside a steep edge they take in its tail.", "The rest of the states lies in shells that aren't named, such as most elements' outer s, or in no orbital, as between the atoms. Most metals' empty p shells aren't projected on, so their neighbours' counts and shares take in part of that weight.", "The d shell of Y is wide enough to take in part of the neighbours' states, so its weight in the filled states and at the Fermi level can be too high.", "These states are calculated without spin–orbit coupling, which would split Au 5d."], "values": {"filled_shells": {"Y 4d": {"electrons_per_atom": 2.1, "centre_eV": -2.86, "lower_mark_eV": -6.8, "upper_mark_eV": -0.4}, "Ni 3d": {"electrons_per_atom": 8.7, "centre_eV": -2.54, "lower_mark_eV": -4.5, "upper_mark_eV": -1.3}, "Au 5d": {"electrons_per_atom": 9.6, "centre_eV": -5.16, "lower_mark_eV": -5.5, "upper_mark_eV": -4.5}, "C 2p": {"electrons_per_atom": 3.5, "centre_eV": -3.5, "lower_mark_eV": -5.6, "upper_mark_eV": -1.2}}, "states_at_the_fermi_level_per_eV_per_atom": 0.63, "mean_states_per_eV_per_atom_in_ranges_from_the_fermi_level": {"−1.5 to 0 eV": 0.45, "−0.3 to 0 eV": 0.51, "0 to 0.3 eV": 0.71, "0 to 1.5 eV": 0.67}, "shares_at_the_fermi_level_percent": {"Y 4d": 43, "Ni 3d": 25, "C 2p": 12, "Au 5d": 2, "the rest": 19}, "states_at_the_fermi_level_per_eV_per_atom_of_its_element": {"Y 4d": 0.68, "Ni 3d": 0.78, "Au 5d": 0.057, "C 2p": 0.37}}, "structure": {"cell": {"a": 4.995, "c": 3.651}, "sites": [["Y", "2e", 0, 0.5, 0.5], ["Ni", "1a", 0, 0, 0], ["Au", "1c", 0.5, 0.5, 0], ["C", "1b", 0, 0, 0.5]], "relaxed_in": "r²SCAN", "starting_structure": "a calculated one from the Alexandria database"}, "ground_state": {"method": "r²SCAN", "program": "our DFT code", "energy_above_hull_meV_per_atom": 42, "magnetic_order": "none"}, "notes_on_the_results": {"notes": ["Within 1.5 eV of the Fermi level the density of states, per eV and atom and averaged over about 0.1 eV, is highest (0.96) at +0.45 eV. It stays above half of that from −0.18 to +0.78 eV. Within 1.5 eV of the Fermi level it is lowest (0.33) at −0.35 eV."]}, "run_times": {"this_property": ["Our DFT code, r²SCAN single point with density of states (5 atoms, 490 k-points, 3,042-point k-mesh for the density of states): 27 s on 4 vCPUs (AMD EPYC)."]}}